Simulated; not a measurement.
{"formula": "Cs3LiCr2Cl9", "space_group": "C2/m", "property": "refractive index and optical absorption", "method": {"name": "r²SCAN+U+rVV10 by independent particles, moved to HSE06's gap, without excitons, local fields, phonons or spin–orbit coupling", "program": "dft", "known_error": "We have no test on magnets, and in our tests on 54 other crystals with direct gaps over 1.2 eV, it missed the refractive index measured below the gap by 3% on average."}, "notes": ["In a magnet one shift for all transitions is crude, and those within an ion's own shell, which colour many such crystals, are missing.", "HSE06 can hold up moments and open a false gap in a compound that is really a metal, as many with one d electron or a mixed valence are.", "The onsets share the error of HSE06's gap. In our tests on 44 magnetic insulators of 3d metals, HSE06 missed the measured gap, mostly an edge of absorption, by 0.7 eV on average, and was usually too wide.", "Coordinates of k are in the reciprocal axes of the conventional cell.", "The remaining notes are on the crystal's structure and ground state.", "In our tests on five chlorides and bromides, the gap in r²SCAN with a U was up to 1.5 eV too narrow.", "r²SCAN+U+rVV10 can choose the wrong magnetic order, or give one to a crystal that really has none.", "With a U, an order of the d orbitals can distort a crystal far more than it really does."], "caution": "Some of these results are doubtful; see the notes after them.", "structure": {"cell": {"a": 12.29, "b": 7.055, "c": 8.692, "beta": 90.19}, "sites": [["Cs", "2a", 0, 0, 0], ["Cs", "4i", 0.3338, 0, 0.6602], ["Li", "2c", 0, 0, 0.5], ["Cr", "4i", 0.3328, 0, 0.1683], ["Cl", "2b", 0, 0.5, 0], ["Cl", "4e", 0.25, 0.25, 0], ["Cl", "4i", 0.1662, 0, 0.3269], ["Cl", "8j", 0.0881, 0.2612, 0.6793]], "relaxed_in": "r²SCAN+U+rVV10 (U = 1 eV on Cr)", "starting_structure": "a calculated one from the Alexandria database"}, "values": {"refractive_index_at_long_wavelengths": 2.61, "electronic_permittivity": 6.79, "refractive_index_at_589_nm": 1.63, "refractive_index_at_589_nm_by_polarisation": {"at 42° from a": 1.02, "along b": 1.83, "at 42° from c": 1.89}, "birefringence_at_long_wavelengths": 1.402, "birefringence_at_589_nm": 0.873, "abbe_number": null, "onset_of_direct_absorption_at_1_per_μm_eV": 0.57, "onset_above_band_gap_eV": 0.02, "onset_of_direct_absorption_at_10_per_μm_eV": 0.7, "direct_absorption_at_589_nm_per_μm": 1.1, "efficiency_of_an_ideal_solar_cell_0.5_μm_thick_by_direct_absorption_percent": 15.3}, "ground_state": {"method": "r²SCAN+U+rVV10", "program": "dft", "energy_above_hull_meV_per_atom": 38, "magnetic_order": "ferromagnetic", "kind_of_order_is_decided_in_this_method": false}, "notes_on_the_results": {"notes": ["Every transition is moved up by 0.24 eV, which makes the least direct gap 0.56 eV, as in HSE06. That is also its band gap, to within 0.02 eV.", "The transition across r²SCAN+U+rVV10's least direct gap, at the zone-boundary point k = (1, 0, −0.5), is weak: its Kane energy 2|p|²/m is 0.54 eV, as a mean over polarisations. No transition at that point up to 3.0 eV higher has a mean Kane energy of 1 eV.", "Some polarisation reaches 1 per μm at 0.56 eV, and at 0.72 eV all of them do, a spread of 0.17 eV. The first polarisation lies at 29° from a and the last at 25° from c, 86° apart.", "Up to 8 eV, the mean ε₂, smoothed by 0.1 eV, has peaks of 9.3 at 0.8 eV, 2.5 at 1.4 eV, 0.80 at 3.1 eV and 2.8 at 5.8 eV.", "Light of 589 nm lies above the direct gap, so the index there is the real part of a complex one, which we haven't tested and which can change fast with the wavelength. The mean index rises by 0.3409 from 656 to 486 nm, for an Abbe number of 1.9, which doesn't count, since the crystal absorbs at or near those wavelengths.", "Sunlight (AM1.5G) offers 65.1 mA/cm² above the band gap of 0.54 eV, of which a film 500 nm thick on a mirror, with no reflection at its front, absorbs 59.6. With only the radiative loss of a perfect absorber with that gap, a film's efficiency would be 15.3%.", "Where absorption is strong near so narrow a direct gap, a small error in that gap changes the index greatly, even at long wavelengths. So the index, the permittivity and any birefringence may be far off.", "The remaining notes are on the crystal's structure and ground state.", "The crystal's relaxation began in space group P-3m1 with 15 atoms in the primitive cell, and didn't keep that symmetry.", "The magnetic order is undecided, since the lowest states are too close to rank with confidence."]}, "run_times": {"this_property": ["HSE06 single point with band energies, 2 runs (15 atoms, 18 k-points, bands at 6 k-points, spin-polarised): 38 to 44 s each on 16 vCPUs (Intel Xeon).", "PBEsol+U single point, 2 runs (15 atoms, 9 k-points, spin-polarised): 9 to 10 s each on 4 vCPUs (Intel Xeon).", "PBEsol+U search for the lowest filling of the orbitals (15 atoms, 9 k-points, spin-polarised, light settings): 62 s on 4 vCPUs (Intel Xeon).", "r²SCAN+U+rVV10 single point with independent-particle optics (15 atoms, 120 k-points, 60-point k-mesh for the optics, 143 bands, k·p interpolation between the k-points, spin-polarised): 47 s on 16 vCPUs (Intel Xeon).", "r²SCAN+U+rVV10 single point with independent-particle optics (15 atoms, 120 k-points, 1 k-point for the optics, 30 empty bands, spin-polarised): 48 s on 16 vCPUs (Intel Xeon).", "Together these used 53 vCPU-minutes."]}}